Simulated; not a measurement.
{"formula": "YbZn", "space_group": "Pm-3m", "property": "relaxed structure and formation energy", "method": {"name": "r²SCAN", "program": "our DFT code", "known_error": "On alloys and other crystals with few anions or none in our tests, it missed measured formation enthalpies by 0.05 eV per atom and volumes by 1.5% on average."}, "notes": ["A learned potential took the relaxation's first steps, and DFT finished it. No distortion of lower symmetry was looked for, except any that an order of spins or orbitals brings, so the crystal may be unstable against one.", "The values with spin–orbit coupling rest on a further run, with no atom moved. All the others leave it out. In our tests on six compounds, our DFT code and VASP differed by 0.01 eV per atom on average in the coupling's effect on the formation energy.", "The hull is built from a list of measured and predicted phases of these elements, in the same method. Most of those were relaxed by a learned potential and then loosely by DFT, which in a few left the potential's cell as it was.", "The states at the Fermi level are averaged over about 0.1 eV.", "The formation energy is relative to fcc Yb and hcp Zn.", "r²SCAN binds trivalent Yb too weakly, by about 0.6 eV for each Yb atom beyond its usual error, and divalent YbCl₂ by 0.4, in our tests against measurement. It also puts Yb's filled 4f levels too high, which narrows the gap of a compound of divalent Yb or closes it."], "caution": "Some of these results are doubtful; see the notes after them.", "values": {"formation_energy_eV_per_atom": -0.367, "energy_above_hull_meV_per_atom": 0, "cohesive_energy_eV_per_atom": 2.11, "band_gap_eV": 0.0, "states_at_fermi_level_per_eV_per_atom": 0.87, "unenhanced_sommerfeld_coefficient_mJ_per_K2_per_mol_of_atoms": 2.05, "density_g_per_cm3": 8.89, "volume_Å3_per_atom": 22.27, "magnetic_order": "none", "formation_energy_with_spin_orbit_eV_per_atom": -0.384, "band_gap_with_spin_orbit_eV": 0.0, "states_at_fermi_level_with_spin_orbit_per_eV_per_atom": 1.59, "dimensions_of_bonding": 3, "is_polar": false, "nearest_neighbours_Å": {"Yb–Zn": 3.07}, "neighbours": {"Yb": "8 Zn at 3.07 Å and 6 Yb at 3.54 Å", "Zn": "8 Yb at 3.07 Å [cube]"}, "shortest_distances_of_other_pairs_Å": {"Zn–Zn": 3.54}, "lowest_mixture_of_other_formulas": [{"formula": "Yb2Zn", "space_group": "I4/mmm", "share_of_atoms": 0.5, "formation_energy_eV_per_atom": -0.255, "structure_is_from": "OQMD"}, {"formula": "YbZn2", "space_group": "Imma", "share_of_atoms": 0.5, "formation_energy_eV_per_atom": -0.387, "structure_is_from": "the Materials Project"}], "energy_above_that_mixture_meV_per_atom": -46}, "measured": ["Measured at an unlisted temperature: a = 3.629 Å (Chao and Duwez, Journal of Applied Physics 37, 2631, 1966; COD 1523386). The relaxed volume is 6.8% smaller.", "The measured melting point is 923 K (quoted by Akbar et al., Journal of Alloys and Compounds, 2024).", "Measured: volume 23.90 Å³/atom (diffraction)."], "structure": {"cell": {"a": 3.545}, "sites": [["Yb", "1a", 0, 0, 0], ["Zn", "1b", 0.5, 0.5, 0.5]], "relaxed_in": "r²SCAN", "before_relaxation": {"source": "a measured one from the Crystallography Open Database", "space_group": "Pm-3m", "cell": {"a": 3.629}, "sites": [["Yb", "1a", 0, 0, 0], ["Zn", "1b", 0.5, 0.5, 0.5]]}}, "notes_on_the_results": {"notes": ["Its volume ends 7% smaller than in the measured structure from which it began, which is beyond the usual error.", "Learned potentials relaxed some other structures of this formula and put them higher, and DFT didn't calculate them, so one may still be lower. The nearest are in space groups Cmcm and Pnma, and are estimated to lie about 50 and 60 meV per atom higher.", "The relaxed crystal is itself among the listed phases, one from the Materials Project, and the Materials Project or the COD lists a sample in its space group.", "No lower state came from starting with parallel or opposed spins.", "Spin–orbit coupling's change in the states at the Fermi level is so large that it may come from a sharp peak in the density of states, and is then unreliable."]}, "run_times": {"relaxation_and_ground_state": ["Our DFT code, r²SCAN single point, 10 runs: from 4 s (2 atoms, 1,372 k-points, light settings) to 72 s (4 atoms, 864 k-points, spin-polarised, light settings) on 4 vCPUs, summing to 3.4 min.", "Our DFT code, r²SCAN relaxation, 2 runs (2 atoms): 16 s (4,394 k-points, 2 steps) and 29 s (2,048 k-points, 7 steps) on 4 vCPUs (AMD EPYC).", "Our DFT code, r²SCAN single point with band energies (2 atoms, 11×11×11 k-mesh, bands at 176 k-points): 6 s on 4 vCPUs (AMD EPYC).", "Our DFT code, r²SCAN single point with density of states (2 atoms, 3,456 k-points): 8 s on 4 vCPUs (AMD EPYC).", "Our DFT code, r²SCAN+SOC single point with density of states (2 atoms, 3,456 k-points): 48 s on 4 vCPUs (AMD EPYC).", "Together these used 21 vCPU-minutes."]}}